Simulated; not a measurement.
{"formula": "La3AgO6", "space_group": "P2/m", "property": "point defect", "of": {"defect": "O vacancy", "site": ["O", "2l", 0.5, 0.2538, 0.5]}, "method": {"name": "DD-RSH-CAM supercell at one k-point, with the atoms held where r²SCAN left them after a search in PBEsol, and corrected for its size", "program": "VASP 6.6.1, with our DFT code for the band gap and the permittivities, and pydefect 0.10.1 for the correction", "known_error": "Seven anion vacancies' levels were 0.2 eV from measured ones on average."}, "notes": ["In our tests on nine oxides of Zn, Cd or main-group metals, DD-RSH-CAM's gap was always wider than the measured one, by 0.7 eV on average. So this gap may be too wide, and levels may lie nearer one edge or both than is given.", "The remaining notes are on the crystal's structure and ground state.", "In our tests on oxides and fluorides of Cu or Ag that is beyond divalent, the gap in r²SCAN was typically 45 to 65% narrower than HSE06's, which may itself be too wide."], "caution": "Some of these results are doubtful; see the notes after them.", "structure": {"cell": {"a": 3.979, "b": 5.754, "c": 6.978, "beta": 104.16}, "sites": [["Ag", "1a", 0, 0, 0], ["La", "1c", 0, 0, 0.5], ["La", "2n", 0.3854, 0.5, 0.2258], ["O", "2l", 0.5, 0.2538, 0.5], ["O", "4o", 0.1375, 0.2487, 0.8332]], "relaxed_in": "r²SCAN", "starting_structure": "a calculated one, made by putting other elements into a structure from the Materials Project or the Crystallography Open Database and relaxing it with the learned potential PET-OMat"}, "values": {"host_band_gap_eV": 3.43, "stable_charges": [2, 1, 0], "further_charges_may_be_stable": true, "transition_levels": [{"charges": "+2/+1", "above_valence_band_eV": 2.18, "below_conduction_band_eV": 1.25}, {"charges": "+1/0", "above_valence_band_eV": null, "below_conduction_band_eV": null}]}, "ground_state": {"method": "r²SCAN", "program": "our DFT code", "energy_above_hull_meV_per_atom": 0, "magnetic_order": "none"}, "notes_on_the_results": {"notes": ["Charges from +2 to 0 were calculated, in a supercell of 60 atoms whose images lie 10.5 Å apart. There, at one mean-value k-point, away from Γ, VASP relaxed eight defect structures with PBEsol, and then, with r²SCAN, the best at each charge that the defect held. A relaxation stops, often at its first step in the second functional, once it is predicted to gain under 4 meV more in the first or 8 meV in the second, and that gain is counted. One that runs out of steps may have up to 50 meV left. The size correction (after Kumagai and Oba) uses a static permittivity of 15 to 22 by axis. Of three sites it is on the one that is lowest at a charge of +2, by 0.89 and 0.89 eV in PBEsol. Its other charges were started only there, and on another site its levels may differ.", "VASP then ran DD-RSH-CAM on three of the defect's structures and on the perfect cell, with the atoms held. Those are the states that were stable in r²SCAN or might become so, and the hybrid hasn't tested any other charge. The valence-band top is the perfect cell's highest level, moved by r²SCAN's step from its k-point to the true top, and the gap of 3.4 eV is DD-RSH-CAM's by our DFT code. DD-RSH-CAM's share of exact exchange falls from 100% at short range to 19% at long range, which is the inverse of the crystal's electronic permittivity, and is half way between at 0.3 Å.", "As the Fermi level rises through the gap, the defect's charge goes from +2 to +1, then 0. (+2/+1) lies 2.18 eV above the valence-band top and 1.25 eV below the conduction-band bottom. (+1/0) isn't settled: at a charge of 0, a further electron may well be held like the one before it, but this method can't show by how much. It isn't known whether the defect can turn negative.", "Counting from the valence-band top, the study from r²SCAN's energies, in HSE06's gap of 2.5 eV, has (+2/+1) at 1.62 eV; (+1/0) not settled. That puts (+2/+1) 0.84 eV below HSE06's conduction-band bottom. That study's energy at a charge of +1 isn't plain r²SCAN's, whose self-interaction tends to spread a carrier. The trapped electron's energy is taken from its orbital, as calculated in the same structure without that carrier. Not all of that study's levels are settled.", "At a charge of +2, its 4 nearest La (at first 2.33 to 2.47 Å away) move about 0.2 Å outwards, and its nearest O (at first 2.83 Å away) moves about 0.25 Å inwards. At a charge of +1, with one unpaired electron and 40% of the atoms' spin on one Ag, its 4 nearest La (at first 2.33 to 2.47 Å away) move about 0.2 Å outwards, and its nearest O (at first 2.83 Å away) moves about 0.25 Å inwards.", "With self-interaction taken out, the study in r²SCAN traps an electron 0.84 eV from the conduction-band bottom, at a charge of +1. Methods can differ by half an eV or more on such a carrier, even on one structure.", "The remaining notes are on the crystal's structure and ground state.", "The crystal's relaxation began in space group P-1 with 10 atoms in the primitive cell, and ended within 0.03 Å of the higher symmetry of space group P2/m."]}, "run_times": {"this_property": ["Our DFT code, r²SCAN DFPT permittivity and Born charges with their ground state (10 atoms, 90 k-points, further k-points of its own for the field's response): 28 s on 16 vCPUs (AMD EPYC).", "Our DFT code, RPA@r²SCAN dielectric matrix at one q-point with its ground state (10 atoms, 4 k-points, 646 empty bands, 150 eV screening cutoff): 9 s on 16 vCPUs (Intel Xeon).", "Our DFT code, DD-RSH-CAM single point (10 atoms, 108 k-points): 1.8 min on 16 vCPUs (Intel Xeon).", "Our DFT code, DD-RSH-CAM's screened stand-in single point with band energies (10 atoms, 108 k-points, bands at 4 k-points): 4.7 min on 16 vCPUs (Intel Xeon).", "Our DFT code, r²SCAN single point (10 atoms, 60 k-points): 18 s on 4 vCPUs (Intel Xeon).", "Our DFT code, r²SCAN single point (10 atoms, 256 k-points): 6 s on 16 vCPUs (AMD EPYC).", "Our DFT code, HSE06 single point with band energies (10 atoms, 108 k-points, bands at 4 k-points): 3.4 min on 16 vCPUs (Intel Xeon).", "Our DFT code, r²SCAN single point with band energies (10 atoms, 128 k-points, bands at 4 k-points): 22 s on 4 vCPUs (Intel Xeon).", "Our DFT code, r²SCAN DFPT Γ-point phonons, permittivity and Born charges with their ground state (10 atoms, 90 k-points, further k-points of its own for the field's response): 38 s on 16 vCPUs (AMD EPYC).", "pydefect, finite-size charge corrections, 14 runs: 2 to 4 s each on 4 vCPUs, summing to 34 s.", "Its runs, timed or not, include those on the perfect crystal, and the semilocal search for the defect's structures."]}}